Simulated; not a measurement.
{"formula": "Fe2NbIn", "space_group": "P4/mmm", "property": "relaxed structure and formation energy", "method": {"name": "r²SCAN", "program": "dft", "known_error": "On magnetic metals in our tests, it missed measured formation enthalpies by 0.08 eV per atom and volumes by 2% on average. Its competing phases and elements may have used any of our builds. Put on one zero, their energies agreed within 0.13 meV per atom in nine of ten, but about one magnetic run in fifty ended in another state."}, "notes": ["The hull is built from a list of measured and predicted phases of these elements, in the same method. Most of those were relaxed by a learned potential and then loosely by DFT, which in a few left the potential's cell as it was.", "In our tests the cohesive energies of 22 transition metals missed by 0.4 eV per atom on average, and a compound carries its elements' errors in proportion.", "The states at the Fermi level are averaged over about 0.1 eV.", "r²SCAN puts the magnetic metals Cr, Fe and Co too low in energy beside many of their compounds, so one that has been made can seem unstable, most of all where that element is among its competing phases. In our tests, the formation energies of CoSb, Co₂P, Zr₂Co, HfCo₂, FeGe, FeSi and Cr₃Si lay about 0.1 to 0.2 eV per atom above measured ones, but those of Pt's alloys with Cr or Fe (CrPt₃, FePt, FePt₃ and Fe₃Pt) lay about as far below.", "r²SCAN can give a metal moments that are too large, or that the real one lacks, and can choose the wrong order."], "values": {"formation_energy_eV_per_atom": 0.086, "energy_above_hull_meV_per_atom": 148, "cohesive_energy_eV_per_atom": 4.45, "band_gap_eV": 0.0, "states_at_fermi_level_per_eV_per_atom": 0.55, "unenhanced_sommerfeld_coefficient_mJ_per_K2_per_mol_of_atoms": 1.29, "density_g_per_cm3": 8.63, "volume_Å3_per_atom": 15.36, "magnetic_order": "antiferromagnetic", "kind_of_order_is_decided_in_this_method": true, "net_moment_μB_per_formula_unit": 0.0, "dimensions_of_bonding": 3, "is_polar": false, "nearest_neighbours_Å": {"Fe–In": 2.71, "Fe–Nb": 2.71}, "neighbours": {"Nb": "8 Fe at 2.71 Å, 4 In at 3.07 Å and 2 Nb at 3.27 Å", "Fe": "4 Nb at 2.71 Å, 4 In at 2.71 Å and 4 Fe at 3.07 Å", "In": "8 Fe at 2.71 Å and 4 Nb at 3.07 Å"}, "shortest_distances_of_other_pairs_Å": {"In–In": 3.27}, "lowest_mixture_of_other_formulas": [{"formula": "NbFe5", "space_group": "F-43m", "share_of_atoms": 0.509, "formation_energy_eV_per_atom": -0.019, "structure_is_from": "Alexandria"}, {"formula": "Nb2In5", "space_group": "P4/mbm", "share_of_atoms": 0.35, "formation_energy_eV_per_atom": -0.135, "structure_is_by_analogy": true}, {"formula": "Nb6Fe7", "space_group": "R-3m", "share_of_atoms": 0.141, "formation_energy_eV_per_atom": -0.033, "structure_is_from": "the Materials Project"}], "energy_above_that_mixture_meV_per_atom": 148}, "structure": {"cell": {"a": 4.336, "c": 3.267}, "sites": [["Nb", "1a", 0, 0, 0], ["Fe", "2e", 0, 0.5, 0.5], ["In", "1c", 0.5, 0.5, 0]], "relaxed_in": "r²SCAN", "before_relaxation": {"source": "a guess, made by putting other elements into a known structure and scaling its cell", "space_group": "P4/mmm", "cell": {"a": 4.085, "c": 3.422}, "sites": [["Nb", "1a", 0, 0, 0], ["Fe", "2e", 0, 0.5, 0.5], ["In", "1c", 0.5, 0.5, 0]]}}, "notes_on_the_results": {"notes": ["DFT reaches this structure both by itself and after a learned potential has taken the relaxation's first steps. No distortion of lower symmetry was looked for, except any that an order of spins or orbitals brings, so the crystal may be unstable against one.", "The formation energy is relative to ferromagnetic bcc Fe, bcc Nb and tetragonal In.", "No other structure of this formula was found to lie lower."]}, "run_times": {"relaxation_and_ground_state": ["The learned potential PET-OMat, first guess at the structure, which DFT may not use (4 atoms): 10 s on 4 vCPUs (AMD EPYC).", "r²SCAN single point, 6 runs (4 atoms, spin-polarised): from 9 s (144 k-points) to 19 s (700 k-points, light settings) on 4 vCPUs (AMD EPYC), summing to 91 s.", "r²SCAN relaxation, 3 runs (4 atoms, spin-polarised): from 15 s (250 k-points, 7 steps) to 27 s (686 k-points, 9 steps) on 4 vCPUs (AMD EPYC), summing to 58 s.", "r²SCAN relaxation, 5 runs (spin-polarised): from 8 s (8 atoms, 294 k-points, 2 steps) to 16 s (4 atoms, 3,146 k-points, 5 steps) on 16 vCPUs, summing to 61 s.", "r²SCAN single point, 15 runs: from 7 s (4 atoms, 686 k-points, light settings) to 32 s (8 atoms, 720 k-points, spin-polarised) on 4 vCPUs (AMD EPYC), summing to 3.7 min.", "r²SCAN single point, 3 runs (16 atoms, 192 k-points, spin-polarised, light settings): 10 to 12 s each on 16 vCPUs (AMD EPYC), summing to 33 s.", "r²SCAN single point with band energies (8 atoms, 720 k-points, bands at 179 k-points, spin-polarised): 14 s on 16 vCPUs (AMD EPYC).", "Together these used 54 vCPU-minutes."]}}